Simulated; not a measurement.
{"formula": "YNb3(PO4)6", "space_group": "R3", "property": "refractive index and optical absorption", "method": {"name": "r²SCAN by independent particles, moved to HSE06's gap, without excitons, local fields, phonons or spin–orbit coupling", "program": "dft", "known_error": "In our tests on 54 crystals with direct gaps over 1.2 eV, it missed the refractive index measured below the gap by 3% on average, while Abbe numbers were about a quarter too high, and absorption near the edge was often only half the measured."}, "notes": ["The onsets share the error of HSE06's gap. In our tests on 35 oxides of early transition metals to which it gave over 4 eV, HSE06's gap was always wider than the measured one, mostly an edge of absorption, by 1.0 eV on average.", "Coordinates of k are in the reciprocal axes of the conventional cell.", "The remaining notes are on the crystal's structure and ground state.", "In a wide-gap oxide of Ti, V, Nb, Ta, Mo or W, the gap in r²SCAN is typically 0 to 15% below the measured edge of absorption, by our tests."], "structure": {"cell": {"a": 8.778, "c": 22.392}, "sites": [["Y", "3a", 0, 0, -0.0001], ["Nb", "3a", 0, 0, 0.222], ["Nb", "3a", 0, 0, 0.5038], ["Nb", "3a", 0, 0, 0.7222], ["P", "9b", 0.0475, 0.3802, 0.7804], ["P", "9b", 0.0708, 0.6871, 0.2799], ["O", "9b", 0.0126, 0.1974, 0.4593], ["O", "9b", 0.0284, 0.8375, 0.2734], ["O", "9b", 0.0532, 0.2074, 0.7702], ["O", "9b", 0.055, 0.2235, 0.0607], ["O", "9b", 0.1546, 0.7287, 0.6171], ["O", "9b", 0.1587, 0.4705, 0.8367], ["O", "9b", 0.1749, 0.6983, 0.2236], ["O", "9b", 0.1905, 0.7279, 0.3352]], "relaxed_in": "r²SCAN", "starting_structure": "a guess, made by putting other elements into another crystal's structure, and relaxing or resizing it with learned potentials"}, "values": {"refractive_index_at_long_wavelengths": 1.77, "electronic_permittivity": 3.12, "refractive_index_at_589_nm": 1.81, "refractive_index_at_589_nm_by_polarisation": {"across c": 1.81, "along c": 1.8}, "birefringence_at_long_wavelengths": 0.014, "birefringence_at_589_nm": 0.016, "abbe_number": 24, "onset_of_direct_absorption_at_1_per_μm_eV": 4.63, "onset_above_band_gap_eV": 0.03, "onset_of_direct_absorption_at_10_per_μm_eV": 4.74, "direct_absorption_at_589_nm_per_μm": 0, "efficiency_of_an_ideal_solar_cell_0.5_μm_thick_by_direct_absorption_percent": 0.0}, "ground_state": {"method": "r²SCAN", "program": "dft", "energy_above_hull_meV_per_atom": 0, "magnetic_order": "none"}, "notes_on_the_results": {"notes": ["Every transition is moved up by 1.08 eV, which makes the least direct gap 4.61 eV, as in HSE06. That is also its band gap, to within 0.02 eV.", "The transition across r²SCAN's least direct gap, at a point near k = (0.29, −0.22, 0.41), is forbidden or nearly so: its Kane energy 2|p|²/m is under 0.01 eV. The first transition at that point whose mean Kane energy is 1 eV or more lies 0.87 eV higher.", "The polarisations' onsets lie close together: their spread, from where one reaches 1 per μm to where all do, is 0.03 eV.", "Up to 12 eV, the mean ε₂, smoothed, has peaks of 4.5 at 5.4 eV and 2.0 at 10.5 eV."]}, "run_times": {"this_property": ["HSE06 single point with band energies (34 atoms, 16 k-points, bands at 5 k-points): 79 s on 16 vCPUs (AMD EPYC).", "r²SCAN single point with independent-particle optics, 2 runs (34 atoms, 50 k-points): 25 s (1 k-point for the optics, 80 empty bands) and 4.2 min (125 empty bands) on 16 vCPUs (AMD EPYC).", "Together these used 95 vCPU-minutes."]}}